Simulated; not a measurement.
{"formula": "NiS2", "space_group": "Pa-3", "property": "the elastic constants, and the bulk, shear and Young's moduli", "method": {"name": "small strains, starting from the crystal as relaxed in AM05", "program": "VASP 6.6.1", "run_in": "AM05", "as_run": ["VASP strained the relaxed crystal, in AM05."], "in_general": "The cell is strained slightly along each independent direction, its atoms are relaxed, and the elastic constants are read from the stresses, in the ground state's own method and magnetic order. The moduli are Hill's means for a dense polycrystal at 0 K. They say how a perfect crystal gives at first, and nothing of when it yields or breaks. Our DFT code, VASP or ABINIT gives the forces and stresses, and our own scripts fit the constants to them. Outside our DFT code they also relax the atoms, and they correct VASP's stress for its cutoff."}, "notes": ["VASP strained the relaxed crystal, in AM05."], "values": {"bulk_modulus_in_GPa": 121, "shear_modulus_in_GPa": 47, "Young's_modulus_in_GPa": 126}, "structure": {"cell": {"a": 5.52}, "sites": [["Ni", "4a", 0, 0, 0], ["S", "8c", 0.3909, 0.3909, 0.3909]], "relaxed_in": "AM05", "starting_structure": "a measured one from the Crystallography Open Database"}, "notes_on_the_results": {"notes": ["Elastic constants in GPa (atoms relaxed under strains of about 2%): C₁₁ = 168, C₁₂ = 97.3, C₄₄ = 57.6.", "A polycrystal, by Hill's mean: bulk modulus 121 GPa, shear modulus 47.4 GPa, Young's modulus 126 GPa, Poisson's ratio 0.33."]}, "run_times": {"this_calculation": ["The learned potential PET-OMat, finite-difference Hessian to precondition DFT's relaxation, 2 runs (12 atoms): 12 s each on 4 vCPUs (AMD EPYC).", "VASP, AM05 relaxation in a fixed cell for the elastic constants, 2 runs (12 atoms, 11×11×11 k-mesh): 31 min (3 steps) and 37 min (4 steps) on 16 vCPUs (AMD EPYC).", "Together these used 18 vCPU-hours."]}}